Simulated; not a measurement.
{"formula": "FePd4Cu3", "space_group": "C2/m", "property": "plasma frequency and Fermi velocity", "method": {"name": "r²SCAN", "program": "The DFT code and BoltzTraP2 26.3.1", "known_error": "In our tests on 28 metals, its plasma frequencies missed the measured ones by 13% in the median and were mostly too high, most of all in the magnets Fe and FeSn, at 1.7 and 2.6 times the measured."}, "notes": ["BoltzTraP2 interpolated the bands from 3852 irreducible k-points. The sums over the Fermi surface are at 300 K, without spin–orbit coupling. The plasma frequency is Drude's, unscreened. All electrons are taken to have one mean free path λ, which isn't calculated. Correlations that make electrons heavier are left out.", "These are the figures of the magnetic order that is given, and can change much with that order.", "The remaining notes are on the crystal's structure and ground state.", "r²SCAN puts the magnetic metals Cr, Fe and Co too low in energy beside many of their compounds, so one that has been made can seem unstable, most of all where that element is among its competing phases.", "r²SCAN can give a metal moments that are too large, or that the real one lacks, and can choose the wrong order."], "structure": {"cell": {"a": 17.411, "b": 2.717, "c": 4.748, "beta": 105.28}, "sites": [["Fe", "2a", 0, 0, 0], ["Pd", "4i", 0.1239, 0, 0.7955], ["Pd", "4i", 0.3757, 0, 0.7032], ["Cu", "2d", 0, 0.5, 0.5], ["Cu", "4i", 0.25, 0, 0.2479]], "relaxed_in": "r²SCAN", "starting_structure": "a calculated one from the Alexandria database"}, "values": {"plasma_frequency_eV": 5.75, "rms_fermi_velocity_1e5_m_per_s": 6.23, "resistivity_times_mean_free_path_1e-16_ohm_m2": 10.6, "lowest_plasma_frequency_eV": 5.16, "highest_plasma_frequency_eV": 6.54, "resistivity_times_mean_free_path_along_best_axis_1e-16_ohm_m2": 7.23, "resistivity_times_mean_free_path_along_worst_axis_1e-16_ohm_m2": 15.1, "spin_polarisation_of_current_percent": 44}, "ground_state": {"method": "r²SCAN", "program": "dft", "energy_above_hull_meV_per_atom": 96, "magnetic_order": "ferromagnetic"}, "notes_on_the_results": {"notes": ["The plasma frequency is 6.54 eV along b, 5.47 at 2° from c and 5.16 at 2° from the normal to the bc plane, with a root mean square of 5.75.", "The resistivity times λ is 7.23 × 10⁻¹⁶ Ω m² along b, 12.5 at 3° from c and 15.1 at 3° from the normal to the bc plane, with a harmonic mean of 10.6.", "The mean plasma frequency is 4.88 eV for the majority spin and 3.05 eV for the minority spin, which add in squares. In these sums the two spins have 0.14 and 0.30 states per eV and atom, with root-mean-square velocities of 9.26 and 4.02 × 10⁵ m/s. With one relaxation time, the current's spin polarisation is 44%, in favour of the majority spin.", "The remaining notes are on the crystal's structure and ground state.", "The crystal lies 96 meV per atom above another structure of this formula, one from Alexandria in space group P4/mmm."]}, "run_times": {"this_property": ["r²SCAN single point with band energies, 18 runs (8 atoms, 900 k-points, spin-polarised): from 24 s to 78 s (both of those: bands at 428 k-points) on 16 vCPUs, summing to 14 min.", "BoltzTraP2, band interpolation and Boltzmann transport, 3 runs (8 atoms): from 43 s (22 bands, 211 irreducible k-points) to 52 s (23 bands, 1,332 irreducible k-points) on 4 vCPUs (AMD EPYC), summing to 2.3 min.", "BoltzTraP2, band interpolation and Boltzmann transport (8 atoms, 23 bands, 3,852 irreducible k-points): 58 s on 32 vCPUs (AMD EPYC).", "Together these used 4.4 vCPU-hours."]}}